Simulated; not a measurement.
{"formula": "ZnAuF5", "space_group": "P-1", "property": "Seebeck coefficient against doping and temperature", "of": {"carriers": "electrons"}, "method": {"name": "Boltzmann equation at a constant relaxation time, on r²SCAN's bands with spin–orbit coupling", "program": "The DFT code and BoltzTraP2 26.3.1", "known_error": "In our only tests with gaps over 1 eV in r²SCAN, on three oxides and TiCoSb, whose gaps reach 2.2 eV, it fell short of all 14 measured coefficients, typically by a third."}, "notes": ["BoltzTraP2 interpolated the bands from 479 k-points that symmetry leaves distinct, and misses further points near the edges by about 1 meV.", "Each mass is that of one parabolic band with as many electrons and the same conductivity or Seebeck coefficient.", "The values without an axis are for grains of all orientations side by side. In so low a symmetry the axes are the conductivity's principal ones, which are found anew at each doping and temperature.", "While one sign of carrier conducts, the coefficient depends on how the relaxation time changes with energy, and not on its length. The second set of values has scattering in proportion to the density of states, which in doped crystals missed measurements by more, nearly always falling short, and sometimes had the wrong sign.", "Doping only moves the Fermi level in the static crystal's bands, which is crude at 10²¹ per cm³. Phonon drag and polarons are left out, and whether the crystal can be so doped or so heated isn't calculated.", "The remaining notes are on the crystal's structure and ground state.", "In our tests on compounds of Rh, Ir, Pd, Pt or Au with oxygen or a halogen, the gap in r²SCAN was typically 30 to 50% narrower than HSE06's, which may itself be too wide."], "caution": "Some of these results are doubtful; see the notes after them.", "values": {"net_doping_per_cm3": [1e+18, 1e+19, 1e+20, 1e+21], "seebeck_coefficient_microvolt_per_K": {"300 K": [-692, -494, -299, -127], "600 K": [-779, -580, -383, -191], "900 K": [-814, -615, -417, -220]}, "seebeck_coefficient_with_scattering_by_density_of_states_microvolt_per_K": {"300 K": [-636, -438, -243, -69], "600 K": [-719, -521, -323, -134], "900 K": [-768, -569, -371, -177]}, "seebeck_coefficient_by_axis_microvolt_per_K": {"best conducting": {"300 K": [-689, -491, -296, -123], "600 K": [-775, -577, -379, -189], "900 K": [-813, -615, -417, -221]}, "second": {"300 K": [-696, -498, -303, -133], "600 K": [-784, -585, -388, -193], "900 K": [-813, -615, -416, -217]}, "third": {"300 K": [-701, -503, -306, -124], "600 K": [-784, -586, -388, -196], "900 K": [-820, -621, -423, -225]}}, "conductivity_over_relaxation_time_1e18_per_ohm_m_s": {"300 K": [0.0087, 0.087, 0.86, 7.9], "600 K": [0.0068, 0.068, 0.67, 6.2], "900 K": [0.0051, 0.051, 0.51, 4.7]}, "conductivity_over_relaxation_time_by_axis_1e18_per_ohm_m_s": {"best conducting": {"300 K": [0.016, 0.16, 1.5, 14], "600 K": [0.012, 0.12, 1.2, 11], "900 K": [0.0088, 0.088, 0.87, 8.1]}, "second": {"300 K": [0.0091, 0.091, 0.9, 8.4], "600 K": [0.0074, 0.074, 0.73, 6.8], "900 K": [0.0056, 0.056, 0.56, 5.2]}, "third": {"300 K": [0.0014, 0.014, 0.14, 1.3], "600 K": [0.0012, 0.012, 0.11, 1.1], "900 K": [0.0009, 0.009, 0.089, 0.83]}}, "fermi_level_above_the_conduction_band_bottom_eV": {"300 K": [-0.15, -0.09, -0.02, 0.06], "600 K": [-0.35, -0.23, -0.11, 0.02], "900 K": [-0.58, -0.41, -0.23, -0.04]}, "conductivity_mass_in_electron_masses": {"300 K": [3.2, 3.2, 3.3, 3.6], "600 K": [4.2, 4.2, 4.2, 4.6], "900 K": [5.5, 5.5, 5.6, 6.0]}, "seebeck_mass_in_electron_masses": {"300 K": [4.7, 4.7, 4.7, 4.9], "600 K": [4.6, 4.6, 4.5, 4.4], "900 K": [4.0, 4.0, 4.0, 3.8]}, "highest_power_factor_over_relaxation_time_1e10_W_per_m_K2_s": {"300 K": 13, "600 K": 22, "900 K": 23}, "doping_at_that_power_factor_per_cm3": {"300 K": 9e+20, "600 K": 1e+21, "900 K": 1e+21}, "seebeck_coefficient_at_that_power_factor_microvolt_per_K": {"300 K": -136, "600 K": -191, "900 K": -220}, "gap_of_these_bands_eV": 2.17}, "structure": {"cell": {"a": 3.826, "b": 4.987, "c": 5.479, "alpha": 91.11, "beta": 98.07, "gamma": 109.31}, "sites": [["Zn", "1a", 0, 0, 0], ["Au", "1g", 0, 0.5, 0.5], ["F", "1d", 0.5, 0, 0], ["F", "2i", 0.1414, 0.3699, 0.8165], ["F", "2i", 0.1875, 0.2345, 0.3429]], "relaxed_in": "r²SCAN", "starting_structure": "a calculated one, made by putting other elements into a structure from the Materials Project or the Crystallography Open Database and relaxing it with the learned potential PET-OMat"}, "ground_state": {"method": "r²SCAN", "program": "dft", "energy_above_hull_meV_per_atom": 11, "magnetic_order": "none"}, "notes_on_the_results": {"notes": ["The bands have a gap of 2.17 eV, against a gap of 2.14 eV without spin–orbit coupling.", "Within 0.3 eV of their bottom, the conduction bands have minima at the zone-boundary point k = (0, 0.5, −0.5) (one valley). Here k is in the reciprocal axes of the conventional cell. Valleys with a barrier of under 15 meV between them count as one.", "The highest power factor is sought among the dopings of 10¹⁷ to 10²¹ per cm³ that give the coefficient the carriers' own sign, and leave the Fermi level within 0.5 eV of the gap. At 600 and 900 K it is still rising at one of those limits."]}, "run_times": {"this_property": ["r²SCAN+SOC single point with band energies, 2 runs (7 atoms, 90 k-points): 11 s (bands at 212 k-points) and 16 s (bands at 307 k-points) on 16 vCPUs.", "BoltzTraP2, band interpolation and Boltzmann transport (7 atoms, 6 bands, 479 irreducible k-points): 5 s on 4 vCPUs (AMD EPYC).", "BoltzTraP2, band interpolation and search for valleys (7 atoms, 6 bands, 479 irreducible k-points): 2 s on 4 vCPUs (Intel Xeon).", "Together these used 7.7 vCPU-minutes."]}}